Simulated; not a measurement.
{"formula": "RbK2Cu2Cl6", "space_group": "C2/m", "property": "electric field gradients and quadrupole couplings", "method": {"name": "r²SCAN+U+rVV10 (U = 3 eV on Cu)", "program": "dft", "known_error": "In our tests on 74 crystals, none a known magnet or with a U, 83 quadrupole couplings lay typically 10% from the measured ones, but small ones can be far off, and in four salts with nearly degenerate d orbitals Fe's Mössbauer splittings were mostly 1.6 to 3 times too large."}, "notes": ["The gradients are for atoms at rest. Vzz is the tensor's principal value of largest size. A coupling is the size of eQVzz/h, for the isotope's tabulated quadrupole moment Q (Stone, IAEA, INDC(NDS)-0833, 2021). A site's number counts its element's sites in the structure's order.", "The gradients are those of the magnetic state, whose order, uneven filling of the orbitals or slight distortion can give a site a gradient or an asymmetry that the structure's symmetry forbids. Where it makes a site's atoms differ, the largest is given. An NQR line leaves out the hyperfine field of that order, which would split it.", "The remaining notes are on the crystal's structure and ground state.", "r²SCAN+U+rVV10 can choose the wrong magnetic order, or give one to a crystal that really has none."], "caution": "The crystal's structure or ground state is in some doubt; see the notes after the results.", "values": {"sites": {"Rb": {"Vzz_1e21_V_per_m2": -3.04, "asymmetry": 0.77, "isotope": "87Rb", "quadrupole_coupling_size_MHz": 9.8, "highest_NQR_line_MHz": 5.37}, "K": {"Vzz_1e21_V_per_m2": -0.53, "asymmetry": 0.51, "isotope": "39K", "quadrupole_coupling_size_MHz": 0.779, "highest_NQR_line_MHz": 0.406}, "Cu": {"Vzz_1e21_V_per_m2": -4.25, "asymmetry": 0.57, "Vzz_axis": "at 53° to its shortest bond (to Cl)", "isotope": "63Cu", "quadrupole_coupling_size_MHz": 22.6, "highest_NQR_line_MHz": 11.9}, "Cl1": {"Vzz_1e21_V_per_m2": 6.43, "asymmetry": 0.21, "isotope": "35Cl", "quadrupole_coupling_size_MHz": 12.7, "highest_NQR_line_MHz": 6.4}, "Cl2": {"Vzz_1e21_V_per_m2": 10.8, "asymmetry": 0.2, "isotope": "35Cl", "quadrupole_coupling_size_MHz": 21.4, "highest_NQR_line_MHz": 10.8}}}, "structure": {"cell": {"a": 10.084, "b": 7.031, "c": 9.336, "beta": 106.61}, "sites": [["Rb", "2a", 0, 0, 0], ["K", "4i", 0.1848, 0, 0.6119], ["Cu", "4i", 0.4812, 0, 0.1762], ["Cl", "4i", 0.3159, 0, 0.9607], ["Cl", "8j", 0.0515, 0.2443, 0.3179]], "relaxed_in": "r²SCAN+U+rVV10 (U = 3 eV on Cu)", "starting_structure": "a calculated one from the Alexandria database"}, "ground_state": {"method": "r²SCAN+U+rVV10", "program": "dft", "energy_above_hull_meV_per_atom": 74, "magnetic_order": "ferromagnetic", "kind_of_order_is_decided_in_this_method": false}, "notes_on_the_results": {"notes": ["By Löwdin's projections, Cu's d orbitals hold 9.65 electrons, and dxy + dx²−y² − (dxz + dyz)/2 − dz² is −0.22, with z along the axis of Vzz. These counts move charge from anions to cations, so they compare only between sites with like neighbours, and to about 0.03 electron. A positive imbalance makes Vzz more positive, but uneven p orbitals, which aren't counted, often outweigh it.", "At Rb, K, Cl1 and Cl2, a coarser mesh of k-points may change the gradient by up to a quarter, or by 0.04 × 10²¹ V/m² where it is small.", "The remaining notes are on the crystal's structure and ground state.", "The magnetic order is undecided, since the lowest states are too close to rank with confidence.", "The electrons with a U may settle in several states, and this is the lowest that a search found in this cell.", "The ground state's Fermi level lies about 0.2 eV above a gap of about 0.5 eV, with 1 electron between them for every 11 atoms, and about 0.3 eV below a gap of about 3.5 eV, with 1 hole between them for every 11 atoms.", "The crystal comes out as a metal with its U, which suits insulators: a U favours moments, and an order of charges or orbitals that would open a gap can be missed."]}, "run_times": {"this_property": ["r²SCAN+U+rVV10 single point with electric field gradients, 2 runs (11 atoms, spin-polarised): 57 s (300 k-points) and 94 s (576 k-points) on 16 vCPUs (Intel Xeon).", "r²SCAN+U+rVV10 single point (11 atoms, 384 k-points, spin-polarised): 58 s on 16 vCPUs (Intel Xeon).", "Together these used 56 vCPU-minutes."]}}